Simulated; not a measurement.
{"material": "amorphous Ta₆₂La₃₈ oxide", "nominal_atomic_percent": {"La": 12.18, "O": 67.95, "Ta": 19.87}, "how_its_cells_were_made": "The learned potential PET-MAD-S 1.6 cooled 6 melts of about 100 atoms (starting temperature 4200 to 4500 K) at 93 to 98 K/ps, with its pressure corrected to DFT's, to 45% of their starting temperature, and then to 300 K in a few ps. VASP, in r²SCAN+rVV10 without spin, then relaxed each glass's atoms and volume at 0 K. Springs kept the hot anions from pairing. So fast a quench leaves more disorder than a real glass has, and the composition may really crystallise or unmix.", "cell": "Number 3 of 6. One cell's values scatter about the glass's.", "atoms_in_the_cell": {"La": 12, "O": 68, "Ta": 20}, "structure": {"method": "A learned potential's quench, last relaxed in r²SCAN+rVV10 by our DFT code.", "cubic_cell_side_angstrom": 11.215, "positions_angstrom": {"La": [[3.81, 9.09, 7.75], [7.35, 1.37, 4.32], [0.5, 10.17, 10.2], [10.14, 7.48, 6.4], [0.19, 10.46, 3.45], [9.21, 4.36, 2.51], [5.1, 5.49, 9.14], [6.96, 8.13, 4.64], [4.02, 10.27, 3.85], [5.98, 2.43, 0.53], [2.61, 5.05, 0.86], [0.11, 3.24, 9.66]], "O": [[2.5, 4.39, 8.68], [4.06, 9.53, 1.64], [2.25, 3.25, 2.47], [4.7, 6.21, 0.3], [6.23, 8.12, 8.58], [0.67, 5.4, 10.74], [3.21, 5.37, 5.79], [8.98, 1.49, 6.17], [2.75, 6.25, 3.08], [2.86, 2.23, 5.71], [8.12, 9.98, 9.98], [8.37, 8.66, 2.72], [2.15, 11.12, 0.31], [6.04, 11.08, 0.64], [9.69, 7.54, 11.15], [1.73, 10.39, 8.17], [1.93, 2.7, 11.1], [7.14, 6.3, 10.39], [10.55, 3.33, 4.34], [5.84, 0.16, 5.96], [4.48, 7.97, 4.96], [11.1, 9.67, 5.91], [10.56, 8.01, 3.86], [0.32, 6.32, 8.0], [9.59, 5.02, 9.54], [5.89, 5.85, 5.44], [0.1, 1.01, 1.74], [4.42, 1.19, 10.21], [8.41, 9.32, 6.21], [9.06, 4.13, 6.73], [0.06, 6.29, 2.24], [10.14, 3.22, 0.65], [9.2, 2.44, 8.67], [3.12, 6.87, 7.95], [9.37, 11.11, 4.29], [4.17, 3.79, 10.66], [8.81, 10.84, 1.41], [2.24, 0.84, 3.36], [8.01, 1.49, 10.91], [4.94, 1.49, 3.83], [1.75, 1.81, 8.61], [6.89, 8.35, 0.5], [10.31, 0.84, 10.42], [6.92, 0.86, 8.43], [7.65, 3.8, 4.16], [0.94, 8.0, 9.94], [6.7, 4.48, 1.42], [8.41, 6.38, 1.81], [7.04, 5.23, 7.69], [3.89, 0.85, 7.77], [6.43, 10.2, 3.29], [9.86, 10.93, 8.15], [9.21, 7.6, 8.68], [0.3, 1.12, 6.18], [8.25, 2.12, 2.22], [4.01, 9.6, 9.96], [6.86, 3.65, 9.84], [0.55, 3.88, 6.97], [5.7, 6.72, 2.9], [4.75, 3.17, 8.11], [1.91, 8.81, 3.65], [2.88, 10.54, 5.89], [3.9, 1.29, 1.43], [8.46, 6.3, 5.19], [4.38, 4.19, 3.76], [6.53, 2.87, 6.24], [11.0, 9.19, 1.44], [0.98, 6.52, 5.48]], "Ta": [[7.65, 8.05, 9.72], [3.43, 2.52, 3.99], [9.53, 1.46, 0.97], [10.46, 2.84, 6.06], [4.3, 6.09, 4.35], [5.65, 1.5, 7.22], [9.88, 7.74, 1.92], [3.44, 2.51, 9.32], [8.23, 4.1, 8.72], [2.04, 0.61, 6.97], [6.41, 6.27, 1.14], [7.23, 9.91, 1.59], [8.58, 0.51, 9.33], [2.01, 1.56, 1.45], [1.96, 5.51, 7.26], [4.11, 10.69, 0.22], [10.86, 6.71, 9.85], [9.63, 10.77, 6.18], [7.42, 4.76, 5.73], [1.12, 7.15, 3.73]]}}, "density": {"method": "The volume that VASP's r²SCAN+rVV10 gave after the learned potential's quench.", "known_error": "It was 4% from the measured density (root mean square) in 45 oxide glasses and dense films.", "g_per_cm3": 7.5}, "thermal_conductivity": {"method": "Calculated by the harmonic theory of Allen and Feldman, in r²SCAN+rVV10 without spin, by our plane-wave PAW DFT code. That relaxed the cell's atoms again at its volume, to 0.003 eV/Å, and found its force constants by perturbation theory, at 500 eV and Γ. They were interpolated to 4×4×4 wavevectors, with the long-ranged forces of the Born charges. A mode's diffusivity sums its couplings to the others by the heat flux, and we gave that sum's delta function a Gaussian's standard deviation of 0.98 meV, which is four spacings of the lower half of the modes. The modes have Bose–Einstein statistics, and the structure is frozen at every temperature. Anharmonicity, the long free paths of sound waves, any electrons' heat and a film's interfaces are left out.", "known_error": "It usually reads low, and it failed its check on films. For about 55 bulk oxide glasses at room temperature, it gave a median 0.8 of the measured value, and 0.65 to 1.1 for eight in ten. About a quarter of those were measured as diffusivities, which we multiplied by our own heat capacities. For 19 oxide and nitride films the median was 0.8 too, but that range was 0.5 to 1.6, and it predicted the changes between one laboratory's films no better than assuming none. In–Zn and In–Ga–Zn oxides read 0.45 to 0.75, and no oxide of Hf or Zr could be checked. Other temperatures are nearly unchecked, and the cold values can be much lower still, as Si₃N₄'s was at 100 K.", "cautions": ["Some of these results are doubtful; see the notes after them."], "at_300_k_w_per_m_k": 0.696, "along_x_y_and_z_at_300_k_w_per_m_k": [0.724, 0.676, 0.689], "by_temperature_w_per_m_k": {"100 K": 0.38, "150 K": 0.503, "200 K": 0.59, "250 K": 0.652, "300 K": 0.696, "400 K": 0.752, "500 K": 0.784, "600 K": 0.803}, "notes_on_the_results": {"cautions": ["In this cell, some interpolated modes away from Γ are imaginary, and are left out."]}}, "dielectric_response": {"method": "Perturbation theory in r²SCAN+rVV10 by our DFT code, on a shifted 2×2×2 mesh, with the ions' part from the harmonic modes at Γ. One soft mode can dominate that part in a cell.", "known_error": "These weren't themselves checked against measurements. In 356 oxide cells both constants were a median 2% above those of a method in VASP, whose static constant erred by about 25% against measured oxides. That one was 1.6 to 1.8 times too high for five of nine films with much La or Zr, and only 0.4 to 0.6 of the four highest measured constants, those of Nb₂O₅, SrTa₂O₆, LaLuO₃ and a bismuth borate.", "electronic_dielectric_constant": 4.31, "static_dielectric_constant": 39.0, "mean_born_charges_e": {"La": 4.4, "O": -2.51, "Ta": 5.9}}, "run_times": ["r²SCAN+rVV10 relaxation, perturbation theory with a field and Allen–Feldman sums in our DFT code (100 atoms): 785 s on 16 vCPUs (AMD EPYC)."]}